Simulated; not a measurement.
{"formula": "Mn2RuIr6", "space_group": "P-1", "property": "Bader charges", "method": {"name": "r²SCAN, with Bader's analysis of the density", "program": "our DFT code", "known_error": "In our tests on over 100 crystals, our DFT code's and VASP's mean charges of an element differed by 0.01 e in the median, and by about 0.3 e at most, in perchlorates, where our DFT code's match a calculation with all the electrons."}, "notes": ["Sites are numbered by element in the order of the structure's list, and are given only where an element's atoms differ by 0.05 e or more.", "A Bader charge is not an oxidation state: in a salt it's usually smaller, and in an alloy it also counts how the atoms share the space.", "Our own script averages the atoms' charges, and gives any maximum of the density on a bond between two like atoms of a non-metal or metalloid to those atoms.", "Electrons between the atoms, as in an electride, count as an atom's unless the density has a maximum there.", "The values leave out spin–orbit coupling.", "The remaining notes are on the crystal's structure and ground state.", "r²SCAN can give a metal moments that are too large, or that the real one lacks, and can choose the wrong order."], "structure": {"cell": {"a": 4.686, "b": 4.685, "c": 6.754, "alpha": 83.44, "beta": 76.39, "gamma": 60.29}, "sites": [["Mn", "2i", 0.4395, 0.6748, 0.6666], ["Ru", "1a", 0, 0, 0], ["Ir", "2i", 0.1132, 0.3366, 0.6671], ["Ir", "2i", 0.2242, 1.0013, 0.335], ["Ir", "2i", 0.3347, 0.3336, 0.9965]], "relaxed_in": "r²SCAN", "starting_structure": "a calculated one from the Alexandria database"}, "values": {"mean_charges_e": {"Mn": 0.91, "Ru": 0.21, "Ir": -0.34}, "charges_of_unlike_sites_e": {"Ir1": -0.37, "Ir2": -0.37, "Ir3": -0.27}, "mean_basin_volumes_Å3": {"Mn": 9.3, "Ru": 13.2, "Ir": 15.6}}, "ground_state": {"method": "r²SCAN", "program": "our DFT code", "energy_above_hull_meV_per_atom": 84, "magnetic_order": "antiferromagnetic"}, "run_times": {"this_property": ["Our DFT code, r²SCAN single point with Bader charges (18 atoms, 480 k-points, spin-polarised): 3.1 min on 16 vCPUs (Intel Xeon)."]}}